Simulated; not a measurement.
{"formula": "Ce3Y5N8", "space_group": "R-3m", "property": "Bader charges", "method": {"name": "r²SCAN, with Bader's analysis of the density", "program": "our DFT code", "known_error": "In our tests on over 100 crystals, our DFT code's and VASP's mean charges of an element differed by 0.01 e in the median, and by about 0.3 e at most, in perchlorates, where our DFT code's match a calculation with all the electrons."}, "notes": ["A Bader charge is not an oxidation state: in a salt it's usually smaller, and in an alloy it also counts how the atoms share the space.", "Our own script averages the atoms' charges, and gives any maximum of the density on a bond between two like atoms of a non-metal or metalloid to those atoms.", "Electrons between the atoms, as in an electride, count as an atom's unless the density has a maximum there.", "The remaining notes are on the crystal's structure and ground state.", "r²SCAN leaves the 4f electron of trivalent Ce at the Fermi level, which can make an insulator a metal. A partly filled 4f shell has several states in r²SCAN, and a calculation can end in one that is up to 0.1 eV per atom above the lowest.", "r²SCAN can give a metal moments that are too large, or that the real one lacks, and can choose the wrong order."], "caution": "The crystal's structure or ground state is in some doubt; see the notes after the results.", "structure": {"cell": {"a": 7.015, "c": 17.22}, "sites": [["Ce", "9d", 0.5, 0, 0.5], ["Y", "3a", 0, 0, 0], ["Y", "3b", 0, 0, 0.5], ["Y", "9e", 0.5, 0, 0], ["N", "6c", 0, 0, 0.2521], ["N", "18h", 0.1673, 0.8327, 0.0827]], "relaxed_in": "r²SCAN", "starting_structure": "a calculated one from the Alexandria database"}, "values": {"mean_charges_e": {"Ce": 1.81, "Y": 1.93, "N": -1.88}, "mean_basin_volumes_Å3": {"Ce": 17.4, "Y": 13.4, "N": 15.7}}, "ground_state": {"method": "r²SCAN", "program": "our DFT code", "energy_above_hull_meV_per_atom": 15, "magnetic_order": "ferromagnetic", "kind_of_order_is_decided_in_this_method": false}, "notes_on_the_results": {"notes": ["The remaining notes are on the crystal's structure and ground state.", "The magnetic order is undecided, since the lowest states are too close to rank with confidence."]}, "run_times": {"this_property": ["Our DFT code, r²SCAN single point with Bader charges (16 atoms, 392 k-points, spin-polarised): 48 s on 16 vCPUs (Intel Xeon)."]}}